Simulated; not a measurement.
{"formula": "V2NiAl", "space_group": "P4/mmm", "property": "magnetocrystalline anisotropy and orbital moments", "method": {"name": "r²SCAN with spin–orbit coupling, in the projected form, by second variation, summed by tetrahedra, without the spins' canting", "program": "dft", "known_error": "On 20 ferromagnetic metals in our tests, given their measured structures and orders, it had the measured easy direction for 16 and the anisotropy constant within a factor of two for 10, but another order can reverse its sign. r²SCAN has no unique form for spins that can tilt. On 60 random magnets with small cells, in the DFT code but with smearing, older PAW data and coarser k-meshes, the spin–orbit part in its multicollinear form, which we trust less, differed from the projected form's by a median of 21%, and had the other sign for 6."}, "notes": ["In the calculated order, spins are opposed in all of the V–V pairs at 2.49 Å and in none at 3.52 Å. The real crystal's pattern can be another.", "The anisotropy is for 0 K, and includes the dipolar energy. We haven't tested the orbital moments against measurements.", "The remaining notes are on the crystal's structure and ground state.", "r²SCAN can give a metal moments that are too large, or that the real one lacks, and can choose the wrong order."], "caution": "Some of these results are doubtful; see the notes after them.", "values": {"anisotropy_constant_MJ_per_m3": 0.072, "anisotropy_energy_meV_per_magnetic_atom": 0.012, "easy_axis": "c", "direction_is_clear_of_the_k_point_error": true, "orbital_moments_μB": {"spins along c": {"V": -0.013}, "spins along a": {"V": -0.01}}}, "structure": {"cell": {"a": 3.516, "c": 4.176}, "sites": [["V", "2e", 0, 0.5, 0.5], ["Ni", "1a", 0, 0, 0], ["Al", "1c", 0.5, 0.5, 0]], "relaxed_in": "r²SCAN", "starting_structure": "a calculated one from the Alexandria database"}, "ground_state": {"method": "r²SCAN", "program": "dft", "energy_above_hull_meV_per_atom": 72, "magnetic_order": "antiferromagnetic"}, "notes_on_the_results": {"notes": ["Spin–orbit coupling is added to the collinear state by second variation. In r²SCAN the spin moments within atomic spheres are V ±1.03 μB.", "The easy axis is c. Spins at right angles to it, along a, cost 0.0116 meV per magnetic atom more, so K = 0.072 MJ/m³, to within about 0.020 from the k-points and how they are summed.", "In meV per magnetic atom, the energy along a less that along c is made of +0.0037 from spin–orbit coupling in second variation with smearing, −0.0010 from removing the smearing and +0.0089 from the dipolar fields between the atoms (without a sample's shape). Half the change in each element's spin–orbit energy is V +0.0090, Ni −0.0055, Al +0.0001. That splits what two elements cause together equally between them, and would add up to the first part if second order were exact.", "Orbital moments are means over a site's atoms, projected on orthogonalised (Löwdin) atomic orbitals, in second variation, and positive where parallel to the atom's spin.", "The elements' parts nearly cancel, so second variation may be far off a self-consistent result.", "The dipolar part is summed over the spin density of the run without spin–orbit coupling. It leaves out each atom's field on itself, taking an atom to be all the points that lie nearest to it. With touching spheres as the atoms, it would be +0.0102 meV per magnetic atom, in place of +0.0089.", "In its projected form, r²SCAN sees the spin density only along the direction that is being tested, so a tilt of the spins away from that direction has no exchange field. Symmetry lets the spins cant when they lie along some of these directions. The projected form leaves out the energy of that canting, which can exceed the whole anisotropy, and reverse its sign.", "The finest k-mesh has 3,456 points. The directions' energies are summed on it by tetrahedra, which have no smearing but converge more slowly with the k-mesh. The density, the spin and orbital moments and the elements' shares have a Gaussian smearing of 0.1 eV. The PAW data and the cutoff, of 528 eV, are the defaults of the DFT code."]}, "run_times": {"this_property": ["r²SCAN single point (8 atoms, 432 k-points, spin-polarised): 36 s on 4 vCPUs (Intel Xeon).", "NumPy and SciPy, dipolar sum over the spin density: 5 s on 4 vCPUs (Intel Xeon).", "r²SCAN single point with force-theorem magnetic anisotropy, continued from the converged state (8 atoms, 432 k-points, 3,456-point k-mesh for the non-self-consistent bands, spin-polarised): 3.9 min on 4 vCPUs (Intel Xeon).", "Together these used 18 vCPU-minutes."]}}